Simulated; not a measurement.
{"formula": "SbTeI", "space_group": "C2/m", "property": "Seebeck coefficient against doping and temperature", "of": {"carriers": "holes"}, "method": {"name": "Boltzmann equation at a constant relaxation time, on HSE06's bands with spin–orbit coupling, as our own script fitted them to its levels and r²SCAN's", "program": "The DFT code and BoltzTraP2 26.3.1", "known_error": "In our tests on 16 doped crystals with gaps under 1 eV in r²SCAN, it missed 66 measured coefficients by 20 μV/K in the median, and nine in ten by under 70."}, "notes": ["BoltzTraP2 interpolated the bands from 296 k-points that symmetry leaves distinct, and misses further points near the edges by about 3 meV.", "Each mass is that of one parabolic band with as many holes and the same conductivity or Seebeck coefficient. Those are of the holes alone, and count the undoped crystal's own among them.", "The values without an axis are for grains of all orientations side by side. In so low a symmetry the axes are the conductivity's principal ones, which are found anew at each doping and temperature.", "While one sign of carrier conducts, the coefficient depends on how the relaxation time changes with energy, and not on its length. The second set of values has scattering in proportion to the density of states, which in doped crystals missed measurements by more, nearly always falling short, and sometimes had the wrong sign.", "Doping only moves the Fermi level in the static crystal's bands, which is crude at 10²¹ per cm³. Phonon drag and polarons are left out, and whether the crystal can be so doped or so heated isn't calculated.", "The remaining notes are on the crystal's structure and ground state.", "With spin–orbit coupling a gap in r²SCAN+rVV10 is usually too narrow, so it needn't be nearer the real one than the gap without."], "caution": "Some of these results are doubtful; see the notes after them.", "structure": {"cell": {"a": 13.865, "b": 4.251, "c": 9.355, "beta": 129.02}, "sites": [["Sb", "4i", 0.1322, 0, 0.2554], ["Te", "4i", 0.1761, 0, 0.5955], ["I", "4i", 0.4193, 0, 0.1359]], "relaxed_in": "r²SCAN+rVV10", "starting_structure": "a measured one from the Crystallography Open Database"}, "values": {"net_doping_per_cm3": [1e+18, 1e+19, 1e+20, 1e+21], "seebeck_coefficient_microvolt_per_K": {"300 K": [529, 333, 155, 53], "600 K": [634, 437, 247, 103], "900 K": [592, 502, 309, 144]}, "seebeck_coefficient_with_scattering_by_density_of_states_microvolt_per_K": {"300 K": [465, 271, 106, 13], "600 K": [565, 368, 181, 47], "900 K": [215, 423, 236, 82]}, "seebeck_coefficient_by_axis_microvolt_per_K": {"best conducting": {"300 K": [533, 336, 155, 50], "600 K": [628, 430, 239, 96], "900 K": [645, 492, 299, 134]}, "second": {"300 K": [518, 323, 151, 73], "600 K": [651, 454, 269, 132], "900 K": [552, 533, 342, 173]}, "third": {"300 K": [535, 339, 158, 24], "600 K": [627, 429, 235, 59], "900 K": [551, 474, 278, 98]}}, "conductivity_over_relaxation_time_1e18_per_ohm_m_s": {"300 K": [0.03, 0.3, 2.7, 21], "600 K": [0.025, 0.25, 2.4, 20], "900 K": [0.025, 0.22, 2.2, 19]}, "conductivity_over_relaxation_time_by_axis_1e18_per_ohm_m_s": {"best conducting": {"300 K": [0.043, 0.43, 4.0, 29], "600 K": [0.036, 0.36, 3.4, 27], "900 K": [0.032, 0.3, 3.0, 25]}, "second": {"300 K": [0.027, 0.26, 2.3, 22], "600 K": [0.023, 0.22, 2.2, 23], "900 K": [0.026, 0.22, 2.2, 23]}, "third": {"300 K": [0.021, 0.21, 1.9, 12], "600 K": [0.018, 0.17, 1.7, 11], "900 K": [0.016, 0.14, 1.4, 9.4]}}, "undoped_seebeck_coefficient_microvolt_per_K": {"600 K": -516, "900 K": -344}, "undoped_seebeck_coefficient_with_scattering_by_density_of_states_microvolt_per_K": {"600 K": -839, "900 K": -568}, "undoped_seebeck_coefficient_by_axis_microvolt_per_K": {"best conducting": {"600 K": -718, "900 K": -470}, "second": {"600 K": -491, "900 K": -353}, "third": {"600 K": 138, "900 K": 96}}, "undoped_conductivity_over_relaxation_time_1e18_per_ohm_m_s": {"600 K": 0.00029, "900 K": 0.015}, "undoped_conductivity_over_relaxation_time_by_axis_1e18_per_ohm_m_s": {"best conducting": {"600 K": 0.00044, "900 K": 0.023}, "second": {"600 K": 0.0003, "900 K": 0.014}, "third": {"600 K": 0.00012, "900 K": 0.0068}}, "undoped_carriers_of_each_sign_per_cm3": {"600 K": 2600000000000000.0, "900 K": 1.5e+17}, "fermi_level_below_the_valence_band_top_eV": {"300 K": [-0.1, -0.03, 0.04, 0.21], "600 K": [-0.25, -0.13, 0.0, 0.19], "900 K": [-0.43, -0.26, -0.07, 0.17]}, "conductivity_mass_in_electron_masses": {"300 K": [0.93, 0.94, 1.0, 1.3], "600 K": [1.1, 1.1, 1.2, 1.4], "900 K": [1.3, 1.3, 1.3, 1.5]}, "seebeck_mass_in_electron_masses": {"300 K": [1.3, 1.3, 1.4, 1.8], "600 K": [1.5, 1.5, 1.5, 1.9], "900 K": [1.7, 1.7, 1.7, 1.9]}, "highest_power_factor_over_relaxation_time_1e10_W_per_m_K2_s": {"300 K": 6.6, "600 K": 21, "900 K": 40}, "doping_at_that_power_factor_per_cm3": {"300 K": 1e+20, "600 K": 1e+21, "900 K": 1e+21}, "seebeck_coefficient_at_that_power_factor_microvolt_per_K": {"300 K": 137, "600 K": 103, "900 K": 144}, "gap_of_these_bands_eV": 1.04}, "ground_state": {"method": "r²SCAN+rVV10", "program": "dft", "energy_above_hull_meV_per_atom": 0, "magnetic_order": "none"}, "notes_on_the_results": {"notes": ["The bands are r²SCAN's, corrected by a fit to HSE06's own levels at 42 k-points. Near the edges the fit misses a point that is left out of it by about 4 meV, on average.", "The bands have a gap of 1.04 eV, against a gap of 0.82 eV in r²SCAN with spin–orbit coupling.", "Within 0.3 eV of their top, the valence bands have maxima at a point near k = (0.01, 0.11, −0.01) (2 valleys). Here k is in the reciprocal axes of the conventional cell. Valleys with a barrier of under 15 meV between them count as one.", "The undoped crystal's own electrons and holes change the coefficient by 10 μV/K or more up to 10¹⁸ per cm³ at 900 K, and the second set's often at heavier doping and lower temperature too. Those values hang on the gap, and on giving electrons and holes the same relaxation time.", "The undoped values hang on the gap, and the coefficient above all on the assumption that electrons and holes have the same relaxation time. At 600 K they hold only for a perfect crystal, since a real one's defects can outnumber so few carriers. At 600 K the coefficient can be tens of μV/K off, since the sums count no state over 18 kT from the Fermi level. At 300 K the gap is too wide for the sums to give them.", "The highest power factor is sought among the dopings of 10¹⁷ to 10²¹ per cm³ that give the coefficient the carriers' own sign, and leave the Fermi level within 0.5 eV of the gap. At 600 and 900 K it is still rising at one of those limits.", "The remaining notes are on the crystal's structure and ground state.", "At its size, the gap in r²SCAN+rVV10 is typically 20 to 40% too narrow, by our tests, and can be under half the real one."]}, "run_times": {"this_property": ["r²SCAN single point, 2 runs (6 atoms): 8 s (48 k-points) and 13 s (200 k-points) on 4 vCPUs (AMD EPYC).", "r²SCAN single point with band energies, 4 runs (6 atoms, 48 k-points): from 8 s (bands at 11 k-points) to 30 s (bands at 35 k-points) on 4 vCPUs, summing to 64 s.", "r²SCAN+SOC single point with band energies, 6 runs (6 atoms, 48 k-points): from 9 s (bands at 11 k-points) to 21 s (bands at 95 k-points) on 16 vCPUs (AMD EPYC), summing to 97 s.", "r²SCAN+SOC single point with band energies (6 atoms, 48 k-points, bands at 4 k-points): 12 s on 4 vCPUs (AMD EPYC).", "Gaussian-process model of a hybrid's correction to the bands, 3 runs: 1 s each on 4 vCPUs (AMD EPYC), summing to 3 s.", "HSE06+SOC single point with band energies, 2 runs (6 atoms, 24 k-points, light settings): 62 s (bands at 13 k-points) and 73 s (bands at 18 k-points) on 16 vCPUs (AMD EPYC).", "BoltzTraP2, band interpolation and Boltzmann transport (6 atoms, 6 bands, 296 irreducible k-points): 5 s on 4 vCPUs (AMD EPYC).", "BoltzTraP2, band interpolation and search for valleys (6 atoms, 6 bands, 296 irreducible k-points): 3 s on 4 vCPUs (AMD EPYC).", "Together these used 69 vCPU-minutes."]}}